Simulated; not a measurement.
{"material": "amorphous SiO₂/largely crystalline HfO₂ with an oxide layer of 75% Th and 25% Al", "family": "dipole layers between amorphous silica and largely crystalline hafnia", "design": {"dopant": "Th", "codopant": "Al", "share": 25}, "added_cations_1e14_per_cm2": {"Al": 1.81, "Th": 5.44}, "method": "Learned potentials made this structure. NEP89 quenched the two films, and PET-MAD relaxed them, and then, with every mass set to 25 u, melted the middle of the stack at 5000 K, held it at 3200 K for 4.5 ps, cooled it to 1400 K in 9 ps and then to 100 K, and relaxed it. r²SCAN at 500 eV (PAW, Γ point, dipole correction) then relaxed it for up to 12 steps, towards 0.12 eV/Å. Atoms tagged 0 stayed where the potentials put them, and those tagged 2 moved as one body. The undoped stacks' and crystalline oxides' values were calculated beforehand in the DFT code, with the same PAW files. A threshold shift is the vacuum step of a blank, which is the same stack with a layer of HfO₂, less this stack's.", "check_against_measurements": "This method missed its check: for six elements, differences between mean shifts were 0.32 V off, where 0.25 was allowed and predicting no change gives 0.44. That supports a large change's direction, and not its size. The other quantities are unchecked. Measured with Al alone, in other stacks: +40 mV for each 10¹⁴/cm² (Suarez-Segovia et al., IEEE Electron Device Letters), and +0.12 V for 0.56 nm of its oxide (Zheng et al., IEEE Transactions on Electron Devices, 2022). No measured shift was compared for Th.", "limits": "There is no silicon channel, gate metal or fixed charge, and the layer was put at the interface by hand. The potentials have no explicit long-range electrostatics. PET-MAD's energies favour large dipoles more than r²SCAN's do, so it probably exaggerates differences between layers. The slab's free faces can set its gap. The melt's height is fixed by an assumed volume for each oxide, which the added thickness mostly repeats.", "note": "This is one small glass. Its step scatters from glass to glass by 0.6 to 1.2 V, depending on the layer, so only the mean of many is a prediction. A state's shares are as the DFT code divides it among the atoms, and another division would give other shares.", "zero_of_the_shifts": "The blank only adds HfO₂ to HfO₂, which should shift nothing, yet its vacuum step lies 0.26 ± 0.05 V from that of the stack with no layer, for an unknown cause. So the zero of these shifts is unsure by about that much, and those from the blank were mostly more negative than the measured ones. This layer's mean shift is negative from the blank and positive from the stack with no layer, so the calculation doesn't show which way it moves a threshold.", "threshold_shift_of_all_cells_V": {"mean": -0.252, "standard_error": 0.064, "cells": 127, "mean_from_the_stack_with_no_layer": 0.019}, "r2SCAN": {"vacuum_step_hafnia_less_silica_eV": -0.286, "slab_gap_eV": 3.958, "highest_filled_state_shares": {"O": 0.95, "Si": 0.0, "Hf": 0.04, "Th": 0.0, "Al": 0.0}, "lowest_empty_state_shares": {"O": 0.63, "Si": 0.36, "Hf": 0.0, "Th": 0.01, "Al": 0.0}, "threshold_shift_V": -1.103, "largest_force_left_eV_per_angstrom": 0.1, "dopants": {"Al": {"effective_coordination_number": 4.44, "oxygen_bond_angstrom": 1.802, "share_of_its_oxygens_on_Si": 0.33, "share_of_its_oxygens_on_Hf": 0.56}, "Th": {"effective_coordination_number": 5.82, "oxygen_bond_angstrom": 2.358, "share_of_its_oxygens_on_Si": 0.24, "share_of_its_oxygens_on_Hf": 0.64}}, "Si_O_Si_bridges": 43, "oxygens_on_one_Si": 10, "O_O_bonds": 0}, "structure_from_the_learned_potentials": {"cell_angstrom": [10.5, 10.5, 29.0], "elements": "O O O Si O O Si Si O O O O O O Si O O Si Si O O O Si O O Si Si Si Si O O O Si Si O O O O O O O O O Si O Si O O O O O O Si Si Si O Si O Si O Si O O Si O Si Si O O O O O O O Hf O O O Hf O O O Hf O O O O Hf Hf Hf O Hf Hf Hf O Hf Hf O Hf O Hf Hf O O O Hf Hf O O O O O Hf O O O Hf O O O Hf Hf O Hf O Hf Hf O O O O O O O O O Hf O O O O O O O O O O Th O Th O O O Th Th O Th O O Al O O Al Th O O O", "tags": "00101011101100111000011000001111010101111000110011001100011111110000110021212221121112122211212111211121221221111212221222212111111222112222121211111111111111111111111", "positions_angstrom": [[1.993, 1.491, 8.68], [4.124, 2.274, 7.283], [0.918, 6.659, 11.975], [9.264, 4.665, 5.759], [8.968, 8.847, 9.678], [5.684, 2.677, 5.252], [4.994, 8.674, 8.843], [3.294, 3.573, 11.208], [6.625, 7.858, 9.252], [8.797, 4.752, 7.313], [8.416, 6.649, 10.944], [0.733, 5.728, 9.506], [2.145, 7.383, 7.743], [10.11, 0.345, 8.435], [5.966, 6.159, 9.098], [10.455, 9.216, 12.321], [3.539, 3.423, 9.592], [0.971, 0.713, 7.673], [4.201, 2.12, 5.677], [4.209, 0.537, 5.315], [8.827, 8.846, 5.768], [3.48, 2.093, 11.933], [8.741, 10.288, 9.003], [0.707, 1.694, 6.39], [6.186, 9.282, 5.748], [2.077, 8.446, 6.51], [9.853, 7.606, 6.078], [4.667, 9.713, 6.136], [4.764, 1.237, 12.472], [9.342, 7.206, 15.335], [7.577, 4.173, 12.409], [6.531, 5.019, 8.129], [0.854, 7.152, 8.708], [7.916, 5.006, 11.069], [7.365, 2.613, 7.382], [4.279, 4.519, 12.021], [4.688, 10.034, 7.725], [2.444, 8.777, 11.947], [1.78, 4.146, 11.384], [0.957, 8.261, 9.895], [4.357, 10.169, 12.799], [10.065, 7.369, 7.705], [2.804, 2.816, 5.104], [7.881, 3.848, 8.3], [4.432, 9.208, 10.234], [7.315, 0.284, 11.517], [1.689, 9.894, 7.115], [1.978, 3.761, 7.381], [9.759, 4.625, 11.568], [4.644, 7.057, 8.542], [3.549, 8.567, 5.835], [7.71, 10.076, 7.772], [4.027, 8.892, 11.82], [0.671, 5.293, 11.102], [2.926, 2.761, 8.25], [8.186, 3.61, 5.086], [1.425, 3.113, 5.996], [6.308, 5.584, 10.565], [8.32, 5.984, 15.036], [9.395, 4.932, 14.356], [7.823, 8.064, 10.472], [7.947, 0.609, 12.953], [5.908, 1.071, 11.326], [0.978, 8.25, 11.538], [9.304, 6.249, 5.342], [7.235, 2.443, 5.76], [7.643, 9.903, 6.161], [7.726, 0.898, 5.47], [8.207, 3.88, 9.833], [5.387, 1.793, 13.847], [0.268, 4.088, 5.425], [0.856, 7.983, 5.527], [8.306, 4.924, 23.862], [7.948, 7.647, 17.648], [1.761, 3.171, 23.486], [7.954, 4.997, 16.347], [8.303, 1.424, 23.857], [0.29, 10.172, 22.1], [9.676, 8.421, 22.387], [9.629, 1.509, 20.207], [4.275, 8.379, 20.321], [0.288, 3.173, 22.099], [3.367, 6.642, 19.655], [0.214, 1.767, 16.202], [6.689, 9.322, 19.337], [3.013, 10.179, 21.902], [0.095, 7.134, 17.716], [1.762, 10.172, 23.488], [1.762, 6.67, 23.482], [7.013, 6.672, 23.49], [5.66, 10.449, 15.987], [3.188, 3.286, 19.732], [4.428, 8.424, 22.384], [2.828, 9.823, 19.782], [3.056, 8.424, 23.854], [7.013, 7.353, 19.228], [6.2, 4.198, 17.343], [1.986, 0.662, 14.22], [7.009, 3.171, 23.486], [4.684, 3.197, 18.301], [8.34, 3.361, 19.792], [9.438, 3.475, 16.06], [0.613, 1.423, 23.914], [5.298, 6.824, 18.353], [3.056, 4.921, 23.852], [9.676, 1.422, 22.387], [0.228, 1.498, 18.283], [5.865, 8.426, 23.914], [5.538, 3.171, 22.096], [3.889, 7.688, 15.397], [3.78, 9.817, 17.971], [9.2, 3.03, 18.013], [9.415, 8.759, 16.708], [3.015, 6.674, 21.898], [1.288, 10.497, 18.855], [5.541, 6.674, 22.1], [4.423, 1.421, 22.386], [0.615, 4.925, 23.912], [7.078, 4.759, 19.069], [8.264, 10.172, 21.903], [7.011, 10.172, 23.486], [9.674, 4.922, 22.387], [8.306, 8.422, 23.86], [6.984, 1.09, 14.919], [0.615, 8.419, 23.913], [0.252, 6.668, 19.64], [8.377, 10.281, 19.803], [2.855, 6.531, 17.575], [0.73, 4.382, 16.182], [0.189, 2.652, 13.51], [4.285, 4.948, 20.302], [8.263, 6.672, 21.904], [0.29, 6.671, 22.092], [5.864, 4.922, 23.911], [8.432, 2.528, 14.58], [9.559, 4.981, 20.254], [4.427, 4.922, 22.382], [5.862, 1.421, 23.913], [3.009, 3.168, 21.899], [3.055, 1.424, 23.862], [1.768, 8.022, 19.883], [8.26, 3.176, 21.902], [9.288, 8.332, 20.192], [5.542, 10.173, 22.094], [3.918, 1.323, 20.108], [9.26, 10.339, 18.026], [1.631, 2.782, 18.724], [4.891, 5.846, 13.667], [2.738, 5.145, 14.568], [5.417, 0.942, 18.131], [3.357, 1.636, 16.276], [6.993, 6.376, 14.255], [7.13, 9.134, 11.462], [1.347, 6.549, 15.824], [2.1, 2.901, 14.952], [0.788, 9.044, 15.734], [10.29, 0.293, 13.981], [6.682, 2.378, 16.594], [8.556, 10.155, 15.402], [9.181, 3.66, 13.124], [8.171, 0.726, 10.19], [1.764, 5.358, 19.739], [4.416, 6.751, 16.806], [3.339, 10.017, 15.634], [4.741, 7.584, 12.351], [7.154, 1.56, 19.5], [5.118, 5.291, 16.103]]}, "structure_after_r2SCAN": {"cell_angstrom": [10.5, 10.5, 29.0], "elements": "O O O Si O O Si Si O O O O O O Si O O Si Si O O O Si O O Si Si Si Si O O O Si Si O O O O O O O O O Si O Si O O O O O O Si Si Si O Si O Si O Si O O Si O Si Si O O O O O O O Hf O O O Hf O O O Hf O O O O Hf Hf Hf O Hf Hf Hf O Hf Hf O Hf O Hf Hf O O O Hf Hf O O O O O Hf O O O Hf O O O Hf Hf O Hf O Hf Hf O O O O O O O O O Hf O O O O O O O O O O Th O Th O O O Th Th O Th O O Al O O Al Th O O O", "tags": "00101011101100111000011000001111010101111000110011001100011111110000110021212221121112122211212111211121221221111212221222212111111222112222121211111111111111111111111", "positions_angstrom": [[1.993, 1.491, 8.68], [4.124, 2.274, 7.283], [0.826, 6.714, 11.936], [9.264, 4.665, 5.759], [8.934, 8.861, 9.68], [5.684, 2.677, 5.252], [4.96, 8.694, 8.828], [3.245, 3.631, 11.159], [6.564, 7.92, 9.259], [8.797, 4.752, 7.313], [8.304, 6.707, 10.948], [0.712, 5.736, 9.486], [2.145, 7.383, 7.743], [10.11, 0.345, 8.435], [5.941, 6.192, 9.035], [10.386, 9.29, 12.225], [3.516, 3.5, 9.55], [0.971, 0.713, 7.673], [4.201, 2.12, 5.677], [4.209, 0.537, 5.315], [8.827, 8.846, 5.768], [3.403, 2.121, 11.804], [8.738, 10.3, 8.998], [0.707, 1.694, 6.39], [6.186, 9.282, 5.748], [2.077, 8.446, 6.51], [9.853, 7.606, 6.078], [4.667, 9.713, 6.136], [4.708, 1.309, 12.339], [9.298, 7.429, 15.173], [7.477, 4.261, 12.375], [6.544, 5.06, 8.077], [0.854, 7.152, 8.708], [7.82, 5.068, 11.032], [7.365, 2.613, 7.382], [4.242, 4.538, 11.98], [4.688, 10.034, 7.725], [2.382, 8.796, 11.973], [1.734, 4.199, 11.362], [0.958, 8.291, 9.861], [4.302, 10.248, 12.682], [10.065, 7.369, 7.705], [2.804, 2.816, 5.104], [7.881, 3.848, 8.3], [4.29, 9.266, 10.149], [7.265, 0.404, 11.435], [1.689, 9.894, 7.115], [1.978, 3.761, 7.381], [9.683, 4.688, 11.492], [4.633, 7.082, 8.477], [3.549, 8.567, 5.835], [7.71, 10.076, 7.772], [3.951, 8.956, 11.738], [0.61, 5.333, 11.081], [2.926, 2.761, 8.25], [8.186, 3.61, 5.086], [1.425, 3.113, 5.996], [6.228, 5.605, 10.5], [8.279, 6.211, 14.858], [9.337, 5.138, 14.185], [7.756, 8.138, 10.484], [7.899, 0.801, 12.842], [5.845, 1.154, 11.184], [0.915, 8.305, 11.501], [9.304, 6.249, 5.342], [7.235, 2.443, 5.76], [7.643, 9.903, 6.161], [7.726, 0.898, 5.47], [8.132, 3.89, 9.837], [5.325, 1.88, 13.701], [0.268, 4.088, 5.425], [0.856, 7.983, 5.527], [8.2, 5.235, 23.657], [7.888, 7.887, 17.492], [1.656, 3.482, 23.281], [7.902, 5.234, 16.17], [8.198, 1.736, 23.653], [0.184, 10.483, 21.896], [9.571, 8.732, 22.182], [9.552, 1.799, 20.017], [4.182, 8.684, 20.121], [0.182, 3.484, 21.894], [3.291, 6.944, 19.447], [0.166, 1.999, 16.05], [6.607, 9.606, 19.149], [2.907, 10.49, 21.698], [0.051, 7.391, 17.529], [1.656, 10.483, 23.283], [1.657, 6.982, 23.277], [6.907, 6.982, 23.285], [5.634, 10.658, 15.899], [3.09, 3.613, 19.524], [4.322, 8.735, 22.18], [2.721, 10.111, 19.595], [2.951, 8.735, 23.649], [6.942, 7.646, 19.074], [6.15, 4.46, 17.161], [1.945, 0.869, 14.071], [6.903, 3.482, 23.282], [4.592, 3.516, 18.111], [8.247, 3.649, 19.602], [9.411, 3.716, 15.911], [0.508, 1.734, 23.709], [5.228, 7.143, 18.166], [2.951, 5.232, 23.648], [9.57, 1.733, 22.182], [0.145, 1.761, 18.121], [5.759, 8.737, 23.71], [5.432, 3.482, 21.892], [3.845, 7.916, 15.205], [3.671, 10.105, 17.792], [9.131, 3.306, 17.842], [9.368, 8.972, 16.585], [2.909, 6.984, 21.694], [1.156, 10.732, 18.685], [5.435, 6.985, 21.895], [4.318, 1.732, 22.182], [0.509, 5.236, 23.707], [6.997, 5.041, 18.882], [8.158, 10.483, 21.698], [6.906, 10.483, 23.282], [9.568, 5.233, 22.182], [8.201, 8.733, 23.655], [6.948, 1.271, 14.818], [0.51, 8.73, 23.708], [0.178, 6.934, 19.459], [8.278, 10.583, 19.605], [2.802, 6.78, 17.374], [0.692, 4.635, 15.988], [0.114, 2.814, 13.408], [4.21, 5.266, 20.104], [8.157, 6.983, 21.699], [0.185, 6.982, 21.888], [5.758, 5.233, 23.706], [8.369, 2.724, 14.482], [9.474, 5.276, 20.059], [4.322, 5.233, 22.178], [5.756, 1.732, 23.708], [2.904, 3.479, 21.695], [2.949, 1.735, 23.658], [1.682, 8.3, 19.676], [8.154, 3.487, 21.698], [9.192, 8.625, 19.994], [5.437, 10.484, 21.889], [3.813, 1.631, 19.907], [9.161, 10.612, 17.832], [1.566, 3.044, 18.497], [4.872, 5.978, 13.556], [2.724, 5.341, 14.412], [5.305, 1.241, 17.969], [3.374, 1.866, 16.075], [6.971, 6.628, 14.062], [7.076, 9.256, 11.424], [1.284, 6.773, 15.626], [2.054, 3.098, 14.78], [0.723, 9.264, 15.54], [10.249, 0.449, 13.863], [6.586, 2.628, 16.435], [8.506, 10.356, 15.251], [9.095, 3.777, 13.048], [8.163, 0.795, 10.126], [1.693, 5.626, 19.528], [4.367, 7.013, 16.63], [3.322, 10.23, 15.464], [4.731, 7.656, 12.165], [7.075, 1.859, 19.327], [5.082, 5.562, 15.93]]}, "run_times": ["melt and quench of 2 cells with the learned potential PET-MAD, 64 runs (167 atoms): 3,600 to 5,682 s each on 4 vCPUs (AMD EPYC).", "r²SCAN relaxation, 127 runs (167 atoms): 162 to 1,112 s each on 16 vCPUs (AMD EPYC, Intel Xeon).", "HSE06 single point, 4 runs (167 atoms): 688 to 862 s each on 16 vCPUs (AMD EPYC, Intel Xeon)."]}